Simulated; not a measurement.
{"formula": "FePd6Zn5", "space_group": "C2/m", "property": "orbital make-up of the electronic states", "method": {"name": "r²SCAN, with Löwdin's projections of the states", "program": "our DFT code", "known_error": "In our tests on 61 crystals, our DFT code and VASP agreed within 0.05 eV on a centre and 1 point on a share nine times in ten, but another choice of orbitals often changes a share by 10 to 60% of itself, and typically moves a centre by 0.1 eV, or by 0.3 for an early metal's d and 0.7 for a metal's p."}, "notes": ["Our DFT code projects the states on free atoms' orbitals, made orthogonal by Löwdin's method, and our own script averages over energy, so counts and shares are approximate.", "A shell's centre is the mean energy of the middle 80% of its filled states, over all its element's atoms, and its marks are the means around their 10% and 90% points. Its count includes its share of the bonds, so a formally empty shell has one too.", "In our tests against measurement (in arXiv:1505.05245 and arXiv:2007.11150), r²SCAN put the d states of Zn and Cd 1.6 to 3.2 eV too high.", "Energies are from the Fermi level, and states are counted down to −12 eV, or −17 for Zn 3d. A shell may have gaps between its marks, so its centre is a mean and needn't be a level. Weight in a distant band can pull a mark far out, and the centre too.", "Densities of states are of both spins, and are converged to about 5%, except beside narrow peaks and in dips. Those at the Fermi level are averaged over about 0.1 eV, so beside a steep edge they take in its tail.", "The remaining notes are on the crystal's structure and ground state.", "r²SCAN puts the magnetic metals Cr, Fe and Co too low in energy beside many of their compounds, so one that has been made can seem unstable, most of all where that element is among its competing phases.", "r²SCAN can give a metal moments that are too large, or that the real one lacks, and can choose the wrong order."], "caution": "Some of these results are doubtful; see the notes after them.", "values": {"filled_shells": {"Fe 3d": {"electrons_per_atom": 6.5, "centre_eV": -3.57, "lower_mark_eV": -5.3, "upper_mark_eV": -0.8}, "Pd 4d": {"electrons_per_atom": 9.5, "centre_eV": -3.41, "lower_mark_eV": -5.6, "upper_mark_eV": -2.0}, "Zn 3d": {"electrons_per_atom": 10.0, "centre_eV": -7.5, "lower_mark_eV": -7.8, "upper_mark_eV": -6.6}}, "states_at_the_fermi_level_per_eV_per_atom": 0.27, "mean_states_per_eV_per_atom_in_ranges_from_the_fermi_level": {"−1.5 to 0 eV": 0.32, "−0.3 to 0 eV": 0.29, "0 to 0.3 eV": 0.3, "0 to 1.5 eV": 0.43}, "shares_at_the_fermi_level_percent": {"Fe 3d": 29, "Pd 4d": 23, "Zn 3d": 1, "the rest": 48}, "states_at_the_fermi_level_per_eV_per_atom_of_its_element": {"Fe 3d": 0.93, "Pd 4d": 0.12, "Zn 3d": 0.005}}, "structure": {"cell": {"a": 13.353, "b": 5.757, "c": 4.424, "beta": 100.55}, "sites": [["Fe", "2a", 0, 0, 0], ["Pd", "4h", 0, 0.2496, 0.5], ["Pd", "8j", 0.1669, 0.2501, 0.1654], ["Zn", "2b", 0, 0.5, 0], ["Zn", "4i", 0.1647, 0, 0.6645], ["Zn", "4i", 0.333, 0, 0.3349]], "relaxed_in": "r²SCAN", "starting_structure": "a calculated one from the Alexandria database"}, "ground_state": {"method": "r²SCAN", "program": "our DFT code", "energy_above_hull_meV_per_atom": 14, "magnetic_order": "antiferromagnetic"}, "notes_on_the_results": {"notes": ["Within 1.5 eV of the Fermi level the density of states, per eV and atom and averaged over about 0.1 eV, is highest (0.55) at +0.55 eV. Within 1.5 eV of the Fermi level it is lowest (0.27) at the Fermi level.", "The rest of the states lies in shells that aren't named, such as most elements' outer s, or in no orbital, as between the atoms. At the Fermi level it is so large that the named shells are a poor description. Most metals' empty p shells aren't projected on, so their neighbours' counts and shares take in part of that weight."]}, "run_times": {"this_property": ["Our DFT code, r²SCAN single point with density of states (24 atoms, 160 k-points, 1,050-point k-mesh for the density of states, spin-polarised): 7.2 min on 16 vCPUs (Intel Xeon)."]}}